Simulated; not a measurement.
{"formula": "RbFeCr2O8", "space_group": "Pnma", "property": "refractive index and optical absorption", "method": {"name": "r²SCAN+U by independent particles, moved to HSE06's gap, without excitons, local fields, phonons or spin–orbit coupling", "program": "dft", "known_error": "We have no test on magnets, and in our tests on 54 other crystals with direct gaps over 1.2 eV, it missed the refractive index measured below the gap by 3% on average."}, "notes": ["In a magnet one shift for all transitions is crude, and those within an ion's own shell, which colour many such crystals, are missing.", "The onsets share the error of HSE06's gap. In our tests on 44 magnetic insulators of 3d metals, HSE06 missed the measured gap, mostly an edge of absorption, by 0.7 eV on average, and was usually too wide.", "Coordinates of k are in the reciprocal axes of the conventional cell.", "The remaining notes are on the crystal's structure and ground state.", "In our tests on oxides, the gap in r²SCAN with a U missed measured ones by 0.5 eV on average, and was about as often too wide as too narrow.", "r²SCAN+U can choose the wrong magnetic order, or give one to a crystal that really has none."], "values": {"refractive_index_at_long_wavelengths": 2.13, "electronic_permittivity": 4.56, "refractive_index_at_589_nm": 2.26, "refractive_index_at_589_nm_by_polarisation": {"along a": 2.24, "along b": 2.28, "along c": 2.26}, "birefringence_at_long_wavelengths": 0.016, "birefringence_at_589_nm": 0.035, "abbe_number": 11, "onset_of_direct_absorption_at_1_per_μm_eV": 3.39, "onset_above_band_gap_eV": 0.07, "onset_of_direct_absorption_at_10_per_μm_eV": 3.52, "direct_absorption_at_589_nm_per_μm": 0, "efficiency_of_an_ideal_solar_cell_0.5_μm_thick_by_direct_absorption_percent": 1.7}, "structure": {"cell": {"a": 14.593, "b": 5.467, "c": 8.803}, "sites": [["Rb", "4c", 0.1221, 0.25, 0.0487], ["Fe", "4c", 0.1576, 0.25, 0.506], ["Cr", "4c", 0.3373, 0.25, 0.2545], ["Cr", "4c", 0.4359, 0.25, 0.8155], ["O", "4c", 0.0298, 0.25, 0.5822], ["O", "4c", 0.2862, 0.25, 0.4239], ["O", "4c", 0.4448, 0.25, 0.28], ["O", "4c", 0.4594, 0.25, 0.6379], ["O", "8d", 0.1259, 0.5029, 0.3536], ["O", "8d", 0.1941, 0.5041, 0.6576]], "relaxed_in": "r²SCAN+U (U = 2.5 eV on Fe and 1 eV on Cr)", "starting_structure": "a calculated one from the Materials Project"}, "ground_state": {"method": "r²SCAN+U", "program": "dft", "energy_above_hull_meV_per_atom": 0, "magnetic_order": "antiferromagnetic"}, "notes_on_the_results": {"notes": ["Every transition is moved up by 0.95 eV, which makes the least direct gap 3.39 eV, as in HSE06. The band gap in HSE06 is 3.32 eV, and without phonons nothing is absorbed between the two.", "The transition across r²SCAN+U's least direct gap, at the zone-boundary point k = (0, 0, 0.5), is weak: its Kane energy 2|p|²/m is 0.02 eV, as a mean over polarisations (0.00 along a, 0.06 along b and 0.00 along c). That is summed over the 2 transitions within about 0.03 eV of the lowest. The first transition at that point whose mean Kane energy is 1 eV or more lies 0.94 eV higher.", "Up to 10 eV, the mean ε₂, smoothed by 0.1 eV, has peaks of 6.6 at 4.3 eV and 5.4 at 6.3 eV."]}, "run_times": {"this_property": ["HSE06 single point with band energies (48 atoms, 18 k-points, bands at 7 k-points, spin-polarised): 2.4 min on 32 vCPUs (AMD EPYC).", "r²SCAN+U single point with independent-particle optics (48 atoms, 60 k-points, 30-point k-mesh for the optics, 410 bands, k·p interpolation between the k-points, spin-polarised): 4.2 min on 16 vCPUs (AMD EPYC).", "r²SCAN+U single point with independent-particle optics (48 atoms, 60 k-points, 1 k-point for the optics, 129 empty bands, spin-polarised): 4.9 min on 16 vCPUs (AMD EPYC).", "Together these used 3.7 vCPU-hours."]}}